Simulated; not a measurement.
{"formula": "Na6PdP2", "space_group": "R-3m", "property": "orbital make-up of the electronic states", "method": {"name": "r²SCAN, with Löwdin's projections of the states", "program": "our DFT code", "known_error": "In our tests on 61 crystals, our DFT code and VASP agreed within 0.05 eV on a centre and 1 point on a share nine times in ten, but another choice of orbitals often changes a share by 10 to 60% of itself, and typically moves a centre by 0.1 eV, or by 0.3 for an early metal's d and 0.7 for a metal's p."}, "notes": ["Our DFT code projects the states on free atoms' orbitals, made orthogonal by Löwdin's method, and our own script averages over energy, so counts and shares are approximate.", "A shell's centre is the mean energy of the middle 80% of its filled states, over all its element's atoms, and its marks are the means around their 10% and 90% points. Its count includes its share of the bonds, so a formally empty shell has one too.", "Energies are from the valence-band top, and states are counted down to −12 eV, or −17 for P 3p. A shell may have gaps between its marks, so its centre is a mean and needn't be a level. Weight in a distant band can pull a mark far out, and the centre too.", "The shares of the highest filled and the lowest empty state are means over any states that are degenerate with them. Those within 0.3 eV can differ, since a flatter band nearby can outweigh that state."], "caution": "Some of these results are doubtful; see the notes after them.", "structure": {"cell": {"a": 4.929, "c": 27.424}, "sites": [["Na", "6c", 0, 0, 0.1914], ["Na", "6c", 0, 0, 0.2984], ["Na", "6c", 0, 0, 0.4177], ["Pd", "3a", 0, 0, 0], ["P", "6c", 0, 0, 0.0875]], "relaxed_in": "r²SCAN", "starting_structure": "a calculated one from the Open Quantum Materials Database"}, "values": {"filled_shells": {"Pd 4d": {"electrons_per_atom": 9.6, "centre_eV": -2.35, "lower_mark_eV": -3.4, "upper_mark_eV": -1.0}, "P 3p": {"electrons_per_atom": 4.6, "centre_eV": -1.89, "lower_mark_eV": -3.5, "upper_mark_eV": -0.5}}, "shares_within_0.3_eV_of_the_valence_band_top_percent": {"P 3p": 68, "Pd 4d": 26, "the rest": 6}, "shares_within_0.3_eV_of_the_conduction_band_bottom_percent": {"P 3p": 9, "Pd 4d": 2, "the rest": 89}, "shares_of_the_highest_filled_state_percent": {"P 3p": 73, "Pd 4d": 24, "the rest": 3}, "shares_of_the_lowest_empty_state_percent": {"P 3p": 10, "the rest": 90}}, "ground_state": {"method": "r²SCAN", "program": "our DFT code", "energy_above_hull_meV_per_atom": 4, "magnetic_order": "none"}, "notes_on_the_results": {"notes": ["The rest of the states lies in shells that aren't named, such as most elements' outer s, or in no orbital, as between the atoms. At the conduction-band bottom it is so large that the named shells are a poor description. Most metals' empty p shells aren't projected on, so their neighbours' counts and shares take in part of that weight.", "The remaining notes are on the crystal's structure and ground state.", "At its size, the gap in r²SCAN is typically 20 to 40% too narrow, by our tests, and can be under half the real one."]}, "run_times": {"this_property": ["Our DFT code, r²SCAN single point with density of states (9 atoms, 7×7×7 k-mesh, 13×13×13 k-mesh for the density of states): 17 s on 16 vCPUs (Intel Xeon)."]}}